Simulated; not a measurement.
{"formula": "Cs2Rb5O2Br3", "space_group": "I4/mmm", "property": "Bader charges", "method": {"name": "r²SCAN+rVV10, with Bader's analysis of the density", "program": "our DFT code", "known_error": "In our tests on over 100 crystals, our DFT code's and VASP's mean charges of an element differed by 0.01 e in the median, and by about 0.3 e at most, in perchlorates, where our DFT code's match a calculation with all the electrons."}, "notes": ["A Bader charge is not an oxidation state: in a salt it's usually smaller, and in an alloy it also counts how the atoms share the space.", "Our own script averages the atoms' charges, and gives any maximum of the density on a bond between two like atoms of a non-metal or metalloid to those atoms."], "caution": "The crystal's structure or ground state is in some doubt; see the notes after the results.", "values": {"mean_charges_e": {"Cs": 0.79, "Rb": 0.79, "O": -1.5, "Br": -0.84}, "mean_basin_volumes_Å3": {"Cs": 41.6, "Rb": 28.2, "O": 19.5, "Br": 48.2}}, "structure": {"cell": {"a": 5.444, "c": 28.388}, "sites": [["Cs", "4e", 0, 0, 0.1919], ["Rb", "2a", 0, 0, 0], ["Rb", "8g", 0, 0.5, 0.093], ["O", "4e", 0, 0, 0.0969], ["Br", "2b", 0, 0, 0.5], ["Br", "4e", 0, 0, 0.3256]], "relaxed_in": "r²SCAN+rVV10", "starting_structure": "a calculated one from the Alexandria database"}, "ground_state": {"method": "r²SCAN+rVV10", "program": "our DFT code", "energy_above_hull_meV_per_atom": 10, "magnetic_order": "none"}, "notes_on_the_results": {"notes": ["The basins leave out 3% of the cell, where the density is under 0.001 electrons per bohr³.", "The remaining notes are on the crystal's structure and ground state.", "At its size, the gap in r²SCAN+rVV10 is typically 20 to 40% too narrow, by our tests, and can be under half the real one."]}, "run_times": {"this_property": ["Our DFT code, r²SCAN+rVV10 single point with Bader charges (12 atoms, 100 k-points): 21 s on 4 vCPUs (Intel Xeon)."]}}